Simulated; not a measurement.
{"material": "amorphous Ga₂Hf₂O₇ on InGaAs₂", "family": "amorphous insulators on silicon, germanium and other cubic channels", "design": {"channel": "InGaAs2", "host": "Ga", "guest": "Hf", "share": 0.5, "nitrogen": 0}, "what": "one periodic stack of amorphous Ga₂Hf₂O₇ and InGaAs₂(001), with two interfaces", "formula": "Ga52Hf28In24As40O110", "method": "A stack is periodic, with two abrupt interfaces on InGaAs₂(001), and has no native oxide, interlayer, hydrogen or fixed charge. Both of the channel's faces end in Ga and In. The insulator has just enough extra anions to take the electrons of the faces' cut bonds. The channel is an unstrained, ordered cell of eight atoms, and not a random alloy. The insulator was melted and quenched between the faces by the learned potential PET-MAD, with every mass set to 25 u, under restraints that keep the channel whole, its back bonds free of anions, the anions apart and the film unpolarised. Then r²SCAN relaxed it for up to about eight steps at one k-point, with the channel's inner planes held, and lined up the two sides by the potentials at their atoms. The insulator's edges are medians over 6 cells of the glass alone, which PET-MAD quenched and r²SCAN relaxed. They are from PBE0 with 1/ε∞ of exact exchange, in one snapshot of PET-MAD's zero-point and 300 K vibrations. The channel's edges are HSE06's at r²SCAN's lattice, with the valence edge raised as spin–orbit coupling raises r²SCAN's. The code is our DFT code, but for the channel's lattice and spin–orbit shift and the glass's ε∞, which are VASP's.", "check_against_measurements": {"summary": "This method failed its check, against internal photoemission from one group on 12 channels and photoemission from seven groups on silicon. Between channels, a change in the insulator's conduction edge over the channel's valence edge was 0.68 eV off (root mean square), where 0.5 was allowed and predicting no change gives 0.70. A change of insulator was 0.69 eV off for electrons, against 0.64, and 0.87 for holes, against 0.92. Without silica, both were about twice as far off as predicting no change. Against internal photoemission, the conduction edges of insulators other than silica lay 0.5 eV too low on silicon, on average, and 0.5 eV too high on germanium. Barriers for holes were 0.7 eV too high on average, and Al₂O₃'s and HfO₂'s on silicon 0.9 to 2.3 eV too high. Nine of the alloy channels weren't compared, SiGe among them. The channel's gap, which the barrier for electrons subtracts, is unchecked, as are the density, the permittivity and the bonds.", "properties": {}}, "caveats": ["The potential feels no long-range field, and it sets where the ions near the interface end up, and so the interface's dipole. Melting eight pairs again in r²SCAN moved their mean barriers by up to 0.7 eV, and the standard errors leave that out.", "A stack has a gap if r²SCAN gives it over 0.3 eV at its one k-point. The others are averaged in, and the mean is unsound if they are the majority.", "By our own rule, a cell is partly crystallised if its cations' strongest Bragg peak is over half a perfect crystal's. Glassy ones have 0.15 to 0.4 of it, and some lie between.", "The hybrid's gaps of these glasses can miss those of real films by about 2 eV either way. Silica's is 9.9 eV against a measured 8.9 (Afanas'ev and Stesmans, 2000)."], "against_photoemission": "This very pair wasn't compared. In the check's HfO₂ on InGaAs₂, the insulator's conduction edge over the channel's valence edge is within 0.1 eV of one group's measured value, and the barrier for holes is 0.55 eV above what follows from that group's gap of the insulator. This design may miss by another amount.", "this_stack": {"electron_barrier_ev": 2.25, "hole_barrier_ev": 2.827, "r2scan_gap_at_one_k_point_ev": 1.38}, "mean_of_all_stacks": {"electron_barrier_ev": 2.146, "hole_barrier_ev": 2.93, "percent_with_a_gap": 100.0}, "partly_crystallised": false, "strongest_bragg_peak_of_the_cations": 0.2, "mean_atom_of_the_channel_faces": {"bonds_to_insulator_anions": 2.375, "bonds_to_insulator_cations": 0.312, "bonds_along_the_face": 0.0, "share_with_under_four_bonds": 0.0}, "largest_force_left_ev_angstrom": 0.407, "quench_ps": 14.4, "structure_from_learned_potential": {"lattice_angstrom": [[11.782, 0.0, 0.0], [0.0, 11.782, 0.0], [0.0, 0.0, 32.886]], "sites_fractional": [["Ga", 0.0191, 0.0369, 0.445], ["In", 0.3031, 0.2772, 0.4479], ["Ga", 0.0474, 0.5097, 0.4441], ["In", 0.2574, 0.7424, 0.4407], ["Ga", 0.4833, 0.9629, 0.4396], ["In", 0.7255, 0.2514, 0.4588], ["Ga", 0.5098, 0.5123, 0.4424], ["In", 0.7502, 0.6791, 0.4565], ["As", 0.1339, 0.3634, 0.4035], ["As", 0.4027, 0.1273, 0.402], ["As", 0.1083, 0.8758, 0.405], ["As", 0.394, 0.626, 0.3971], ["As", 0.6245, 0.3772, 0.403], ["As", 0.8718, 0.1357, 0.4067], ["As", 0.6323, 0.8507, 0.407], ["As", 0.9015, 0.6177, 0.4045], ["Ga", 0.9983, 0.2479, 0.3594], ["In", 0.2495, 0.0025, 0.3613], ["Ga", 0.0013, 0.7557, 0.3583], ["In", 0.2508, 0.4997, 0.357], ["Ga", 0.5075, 0.2527, 0.357], ["In", 0.7486, 0.9966, 0.3607], ["Ga", 0.5089, 0.7553, 0.3567], ["In", 0.7583, 0.5032, 0.3579], ["As", 0.1151, 0.125, 0.3135], ["As", 0.385, 0.375, 0.3135], ["As", 0.1151, 0.625, 0.3135], ["As", 0.385, 0.875, 0.3135], ["As", 0.6151, 0.125, 0.3135], ["As", 0.885, 0.375, 0.3135], ["As", 0.6151, 0.625, 0.3135], ["As", 0.885, 0.875, 0.3135], ["Ga", 0.0, 0.0, 0.2687], ["In", 0.25, 0.25, 0.2687], ["Ga", 0.0, 0.5, 0.2687], ["In", 0.25, 0.75, 0.2687], ["Ga", 0.5, 0.0, 0.2687], ["In", 0.75, 0.25, 0.2687], ["Ga", 0.5, 0.5, 0.2687], ["In", 0.75, 0.75, 0.2687], ["As", 0.1151, 0.375, 0.2239], ["As", 0.385, 0.125, 0.2239], ["As", 0.1151, 0.875, 0.2239], ["As", 0.385, 0.625, 0.2239], ["As", 0.6151, 0.375, 0.2239], ["As", 0.885, 0.125, 0.2239], ["As", 0.6151, 0.875, 0.2239], ["As", 0.885, 0.625, 0.2239], ["Ga", 0.0, 0.25, 0.1791], ["In", 0.25, 0.0, 0.1791], ["Ga", 0.0, 0.75, 0.1791], ["In", 0.25, 0.5, 0.1791], ["Ga", 0.5, 0.25, 0.1791], ["In", 0.75, 0.0, 0.1791], ["Ga", 0.5, 0.75, 0.1791], ["In", 0.75, 0.5, 0.1791], ["As", 0.1151, 0.125, 0.1343], ["As", 0.385, 0.375, 0.1343], ["As", 0.1151, 0.625, 0.1343], ["As", 0.385, 0.875, 0.1343], ["As", 0.6151, 0.125, 0.1343], ["As", 0.885, 0.375, 0.1343], ["As", 0.6151, 0.625, 0.1343], ["As", 0.885, 0.875, 0.1343], ["Ga", 0.9993, 0.0062, 0.0904], ["In", 0.2416, 0.258, 0.0858], ["Ga", 0.0052, 0.4966, 0.0892], ["In", 0.2525, 0.7491, 0.0886], ["Ga", 0.4968, 0.0054, 0.0882], ["In", 0.7451, 0.2505, 0.0874], ["Ga", 0.4966, 0.5017, 0.0892], ["In", 0.755, 0.7465, 0.0911], ["As", 0.1173, 0.3943, 0.0367], ["As", 0.3798, 0.1328, 0.04], ["As", 0.1256, 0.8939, 0.0482], ["As", 0.3754, 0.6156, 0.0425], ["As", 0.6171, 0.3881, 0.0438], ["As", 0.889, 0.13, 0.0418], ["As", 0.626, 0.8778, 0.0464], ["As", 0.8983, 0.6294, 0.047], ["Ga", 0.9724, 0.2875, 0.9958], ["In", 0.2396, 0.0168, 0.9922], ["Ga", 0.0225, 0.7601, 0.0063], ["In", 0.2398, 0.5297, 0.9763], ["Ga", 0.4674, 0.2959, 0.0023], ["In", 0.7929, 0.9625, 0.0021], ["Ga", 0.5304, 0.7224, 0.012], ["In", 0.764, 0.5177, 0.9986], ["O", 0.5493, 0.6746, 0.5574], ["O", 0.2625, 0.0864, 0.814], ["O", 0.8959, 0.4916, 0.6419], ["O", 0.3836, 0.9999, 0.8746], ["O", 0.4552, 0.0714, 0.5717], ["O", 0.8094, 0.6746, 0.777], ["O", 0.7075, 0.6104, 0.8494], ["O", 0.0421, 0.5803, 0.579], ["O", 0.2385, 0.6121, 0.8446], ["O", 0.7648, 0.0345, 0.5081], ["O", 0.0217, 0.2885, 0.6476], ["Ga", 0.3705, 0.1164, 0.9121], ["Ga", 0.886, 0.2815, 0.6739], ["O", 0.9242, 0.0016, 0.8857], ["O", 0.5831, 0.2284, 0.5051], ["Ga", 0.6067, 0.1381, 0.9382], ["Hf", 0.1387, 0.6484, 0.7961], ["Ga", 0.1477, 0.1974, 0.8195], ["Ga", 0.0502, 0.3826, 0.776], ["Ga", 0.3897, 0.6621, 0.5514], ["Hf", 0.7188, 0.1377, 0.6307], ["O", 0.6927, 0.3594, 0.8294], ["Ga", 0.3071, 0.4255, 0.5944], ["O", 0.0268, 0.2134, 0.949], ["O", 0.1624, 0.6032, 0.4619], ["Hf", 0.9544, 0.9403, 0.625], ["O", 0.2587, 0.6813, 0.6817], ["Ga", 0.8985, 0.7504, 0.9269], ["O", 0.1559, 0.1168, 0.4529], ["Ga", 0.5285, 0.6177, 0.9361], ["Ga", 0.6947, 0.6575, 0.6732], ["O", 0.5598, 0.1641, 0.6426], ["O", 0.7316, 0.0435, 0.9497], ["Hf", 0.4451, 0.8732, 0.9162], ["O", 0.6718, 0.1518, 0.8865], ["O", 0.3714, 0.4978, 0.5481], ["Hf", 0.6553, 0.1879, 0.8246], ["O", 0.1029, 0.5483, 0.6597], ["Ga", 0.4833, 0.545, 0.6612], ["O", 0.141, 0.6988, 0.9721], ["O", 0.3421, 0.4808, 0.6443], ["Hf", 0.8624, 0.5822, 0.8238], ["O", 0.9907, 0.6808, 0.8325], ["O", 0.9026, 0.4501, 0.788], ["O", 0.8642, 0.3854, 0.9705], ["O", 0.6369, 0.5194, 0.6458], ["O", 0.9297, 0.1106, 0.6017], ["O", 0.0099, 0.7716, 0.6178], ["O", 0.7225, 0.1503, 0.5704], ["O", 0.3006, 0.7188, 0.5069], ["Hf", 0.8963, 0.7718, 0.7408], ["O", 0.7879, 0.52, 0.4973], ["O", 0.8855, 0.8828, 0.5707], ["Hf", 0.273, 0.9208, 0.8377], ["O", 0.0391, 0.7794, 0.9031], ["O", 0.1027, 0.9543, 0.9527], ["O", 0.0266, 0.661, 0.7408], ["Ga", 0.768, 0.8946, 0.5328], ["Hf", 0.4008, 0.6475, 0.8462], ["O", 0.4135, 0.4758, 0.8527], ["O", 0.0994, 0.441, 0.7263], ["O", 0.3918, 0.8124, 0.8164], ["O", 0.5687, 0.6564, 0.7062], ["O", 0.2987, 0.2333, 0.509], ["Ga", 0.66, 0.7615, 0.8603], ["O", 0.4975, 0.7666, 0.9595], ["O", 0.4578, 0.6892, 0.6363], ["O", 0.5873, 0.4748, 0.9111], ["O", 0.3111, 0.894, 0.9555], ["O", 0.9067, 0.8778, 0.7947], ["O", 0.8555, 0.2716, 0.5028], ["Ga", 0.6971, 0.4622, 0.8727], ["O", 0.5391, 0.2704, 0.9516], ["Hf", 0.4852, 0.3609, 0.5296], ["Ga", 0.181, 0.8138, 0.9329], ["O", 0.839, 0.6589, 0.6959], ["Hf", 0.3041, 0.9658, 0.5992], ["Ga", 0.0224, 0.44, 0.6082], ["O", 0.898, 0.8323, 0.9757], ["O", 0.6251, 0.437, 0.5551], ["O", 0.6856, 0.7632, 0.634], ["O", 0.7847, 0.601, 0.5752], ["O", 0.4239, 0.2339, 0.8798], ["O", 0.1145, 0.008, 0.6127], ["Hf", 0.1035, 0.1831, 0.6091], ["Hf", 0.1438, 0.6137, 0.5243], ["O", 0.6148, 0.8949, 0.8905], ["O", 0.4199, 0.494, 0.7126], ["O", 0.9975, 0.0447, 0.5021], ["O", 0.5054, 0.9754, 0.4959], ["Ga", 0.7523, 0.9187, 0.7909], ["O", 0.128, 0.9679, 0.8672], ["O", 0.4407, 0.8452, 0.7297], ["O", 0.8576, 0.4653, 0.8777], ["Ga", 0.3649, 0.8853, 0.5119], ["O", 0.2467, 0.8415, 0.636], ["Hf", 0.4263, 0.391, 0.9131], ["Hf", 0.9187, 0.7087, 0.5662], ["Hf", 0.1587, 0.6901, 0.6281], ["O", 0.6402, 0.4482, 0.7491], ["O", 0.0306, 0.7287, 0.5216], ["O", 0.7677, 0.3019, 0.6363], ["Ga", 0.9307, 0.4741, 0.9282], ["O", 0.2334, 0.1445, 0.9356], ["Ga", 0.2523, 0.4423, 0.8428], ["Hf", 0.8899, 0.1353, 0.5395], ["O", 0.8626, 0.6085, 0.9442], ["O", 0.4306, 0.4052, 0.473], ["O", 0.491, 0.6363, 0.7911], ["O", 0.3565, 0.3722, 0.9714], ["O", 0.0671, 0.1975, 0.5502], ["Ga", 0.8226, 0.9947, 0.6975], ["O", 0.7832, 0.7504, 0.5145], ["O", 0.0328, 0.4765, 0.5005], ["O", 0.8733, 0.3862, 0.7146], ["Hf", 0.558, 0.8072, 0.6003], ["O", 0.4499, 0.916, 0.636], ["Ga", 0.1382, 0.3029, 0.9182], ["Hf", 0.9643, 0.5316, 0.6981], ["O", 0.2562, 0.5992, 0.7578], ["Hf", 0.2481, 0.5245, 0.7052], ["Hf", 0.7668, 0.3628, 0.7657], ["O", 0.8989, 0.3874, 0.5728], ["Ga", 0.4345, 0.1793, 0.6125], ["O", 0.113, 0.4752, 0.8142], ["O", 0.2988, 0.7965, 0.8878], ["O", 0.0822, 0.4451, 0.9362], ["O", 0.7562, 0.9034, 0.7351], ["O", 0.163, 0.3653, 0.5958], ["O", 0.3473, 0.8921, 0.4559], ["O", 0.1433, 0.82, 0.8105], ["O", 0.3804, 0.5604, 0.9313], ["Hf", 0.7533, 0.9941, 0.8895], ["Hf", 0.0013, 0.8555, 0.8485], ["O", 0.2444, 0.6498, 0.5785], ["Hf", 0.7524, 0.4507, 0.6057], ["O", 0.0966, 0.2088, 0.8726], ["O", 0.6198, 0.6108, 0.9828], ["O", 0.2825, 0.1363, 0.6195], ["O", 0.7357, 0.03, 0.8281], ["O", 0.8164, 0.1483, 0.6891], ["Hf", 0.1753, 0.117, 0.5121], ["Ga", 0.5311, 0.5513, 0.7471], ["O", 0.3986, 0.8352, 0.5647], ["Ga", 0.3774, 0.1985, 0.8257], ["O", 0.2566, 0.3813, 0.8952], ["O", 0.4833, 0.0411, 0.942], ["O", 0.2532, 0.9815, 0.5374], ["O", 0.2689, 0.3064, 0.8124], ["O", 0.5934, 0.6047, 0.4777], ["Ga", 0.8939, 0.4225, 0.5182], ["Ga", 0.5004, 0.7929, 0.7762], ["O", 0.0431, 0.2322, 0.782], ["O", 0.4202, 0.3127, 0.5843], ["O", 0.5078, 0.1679, 0.8015], ["O", 0.7411, 0.2031, 0.7733], ["Ga", 0.6672, 0.5839, 0.5317], ["O", 0.7828, 0.979, 0.642], ["O", 0.6396, 0.9193, 0.5637], ["Hf", 0.0629, 0.0714, 0.9125], ["O", 0.6343, 0.8234, 0.8064], ["Hf", 0.3873, 0.7987, 0.6758], ["Hf", 0.5914, 0.074, 0.5355], ["O", 0.9511, 0.9052, 0.6887], ["O", 0.8164, 0.8092, 0.8798], ["O", 0.5221, 0.7048, 0.8853]]}, "structure_after_r2scan": {"lattice_angstrom": [[11.782, 0.0, 0.0], [0.0, 11.782, 0.0], [0.0, 0.0, 32.886]], "sites_fractional": [["Ga", 0.0071, 0.0408, 0.4443], ["In", 0.291, 0.278, 0.4474], ["Ga", 0.031, 0.5087, 0.443], ["In", 0.2454, 0.7398, 0.4399], ["Ga", 0.4758, 0.964, 0.4388], ["In", 0.7073, 0.2467, 0.4588], ["Ga", 0.4964, 0.5156, 0.4424], ["In", 0.7338, 0.6795, 0.4563], ["As", 0.1234, 0.3634, 0.4033], ["As", 0.3952, 0.1289, 0.402], ["As", 0.0992, 0.878, 0.4055], ["As", 0.3849, 0.6275, 0.3961], ["As", 0.6145, 0.3784, 0.4038], ["As", 0.8619, 0.1401, 0.4059], ["As", 0.6256, 0.8512, 0.4072], ["As", 0.89, 0.6214, 0.4045], ["Ga", 0.9946, 0.2466, 0.3589], ["In", 0.2455, 0.9995, 0.3614], ["Ga", 0.9981, 0.7539, 0.3584], ["In", 0.246, 0.4956, 0.357], ["Ga", 0.5038, 0.2513, 0.357], ["In", 0.7462, 0.9943, 0.3608], ["Ga", 0.5055, 0.7539, 0.3566], ["In", 0.754, 0.4997, 0.3584], ["As", 0.1151, 0.125, 0.3135], ["As", 0.385, 0.375, 0.3135], ["As", 0.1151, 0.625, 0.3135], ["As", 0.385, 0.875, 0.3135], ["As", 0.6151, 0.125, 0.3135], ["As", 0.885, 0.375, 0.3135], ["As", 0.6151, 0.625, 0.3135], ["As", 0.885, 0.875, 0.3135], ["Ga", 0.0, 0.0, 0.2687], ["In", 0.25, 0.25, 0.2687], ["Ga", 0.0, 0.5, 0.2687], ["In", 0.25, 0.75, 0.2687], ["Ga", 0.5, 0.0, 0.2687], ["In", 0.75, 0.25, 0.2687], ["Ga", 0.5, 0.5, 0.2687], ["In", 0.75, 0.75, 0.2687], ["As", 0.1151, 0.375, 0.2239], ["As", 0.385, 0.125, 0.2239], ["As", 0.1151, 0.875, 0.2239], ["As", 0.385, 0.625, 0.2239], ["As", 0.6151, 0.375, 0.2239], ["As", 0.885, 0.125, 0.2239], ["As", 0.6151, 0.875, 0.2239], ["As", 0.885, 0.625, 0.2239], ["Ga", 0.0, 0.25, 0.1791], ["In", 0.25, 0.0, 0.1791], ["Ga", 0.0, 0.75, 0.1791], ["In", 0.25, 0.5, 0.1791], ["Ga", 0.5, 0.25, 0.1791], ["In", 0.75, 0.0, 0.1791], ["Ga", 0.5, 0.75, 0.1791], ["In", 0.75, 0.5, 0.1791], ["As", 0.1151, 0.125, 0.1343], ["As", 0.385, 0.375, 0.1343], ["As", 0.1151, 0.625, 0.1343], ["As", 0.385, 0.875, 0.1343], ["As", 0.6151, 0.125, 0.1343], ["As", 0.885, 0.375, 0.1343], ["As", 0.6151, 0.625, 0.1343], ["As", 0.885, 0.875, 0.1343], ["Ga", 0.9988, 0.0065, 0.0904], ["In", 0.2426, 0.2562, 0.0851], ["Ga", 0.0046, 0.4956, 0.0889], ["In", 0.2478, 0.7536, 0.0905], ["Ga", 0.4954, 0.0063, 0.0887], ["In", 0.7462, 0.2496, 0.0874], ["Ga", 0.4989, 0.5001, 0.0903], ["In", 0.7518, 0.7499, 0.0914], ["As", 0.1169, 0.3937, 0.0356], ["As", 0.3768, 0.1245, 0.04], ["As", 0.1217, 0.892, 0.0482], ["As", 0.3818, 0.6263, 0.0472], ["As", 0.6127, 0.3829, 0.0443], ["As", 0.8901, 0.1292, 0.0412], ["As", 0.626, 0.8833, 0.0463], ["As", 0.892, 0.6266, 0.0487], ["Ga", 0.9715, 0.2825, 0.9954], ["In", 0.2383, 0.0054, 0.9905], ["Ga", 0.0138, 0.7555, 0.0089], ["In", 0.2574, 0.5372, 0.9878], ["Ga", 0.4635, 0.2875, 0.0035], ["In", 0.7918, 0.9634, 0.0012], ["Ga", 0.5306, 0.7306, 0.0118], ["In", 0.7528, 0.5173, 0.0018], ["O", 0.5207, 0.6797, 0.5598], ["O", 0.2558, 0.0809, 0.8133], ["O", 0.8657, 0.5053, 0.6416], ["O", 0.3749, 0.9943, 0.873], ["O", 0.4293, 0.0814, 0.5708], ["O", 0.7816, 0.5998, 0.7816], ["O", 0.7112, 0.6095, 0.8556], ["O", 0.0125, 0.5905, 0.5777], ["O", 0.2294, 0.606, 0.8408], ["O", 0.7387, 0.0471, 0.5054], ["O", 0.9925, 0.3057, 0.6457], ["Ga", 0.3646, 0.1074, 0.9118], ["Ga", 0.8589, 0.2917, 0.6739], ["O", 0.921, 0.9973, 0.8849], ["O", 0.5616, 0.2361, 0.5057], ["Ga", 0.5995, 0.1328, 0.937], ["Hf", 0.1184, 0.6429, 0.7961], ["Ga", 0.1442, 0.1945, 0.8163], ["Ga", 0.0371, 0.3762, 0.7734], ["Ga", 0.3629, 0.6685, 0.5497], ["Hf", 0.6979, 0.1435, 0.6316], ["O", 0.6603, 0.371, 0.8269], ["Ga", 0.2804, 0.4314, 0.5915], ["O", 0.0239, 0.2174, 0.9464], ["O", 0.1439, 0.6038, 0.461], ["Hf", 0.9404, 0.9574, 0.619], ["O", 0.2214, 0.6948, 0.6787], ["Ga", 0.883, 0.7425, 0.9295], ["O", 0.1429, 0.1228, 0.4524], ["Ga", 0.5189, 0.6173, 0.9378], ["Ga", 0.6674, 0.6757, 0.6764], ["O", 0.5373, 0.1637, 0.642], ["O", 0.7254, 0.0375, 0.948], ["Hf", 0.4405, 0.8663, 0.913], ["O", 0.666, 0.1526, 0.886], ["O", 0.3477, 0.5035, 0.5464], ["Hf", 0.6469, 0.194, 0.8249], ["O", 0.0751, 0.5574, 0.6576], ["Ga", 0.4536, 0.5507, 0.6553], ["O", 0.1322, 0.6929, 0.9762], ["O", 0.3143, 0.4875, 0.6417], ["Hf", 0.8631, 0.544, 0.8331], ["O", 0.9715, 0.6674, 0.8346], ["O", 0.8927, 0.4144, 0.7951], ["O", 0.856, 0.3797, 0.9754], ["O", 0.6102, 0.5378, 0.6485], ["O", 0.9102, 0.1285, 0.6002], ["O", 0.9782, 0.783, 0.6143], ["O", 0.7021, 0.1525, 0.571], ["O", 0.274, 0.724, 0.5059], ["Hf", 0.8397, 0.7317, 0.7546], ["O", 0.767, 0.5307, 0.4987], ["O", 0.8604, 0.8977, 0.5654], ["Hf", 0.2673, 0.9128, 0.8352], ["O", 0.0272, 0.7676, 0.9055], ["O", 0.086, 0.9474, 0.9549], ["O", 0.9882, 0.6563, 0.7458], ["Ga", 0.7397, 0.9054, 0.5294], ["Hf", 0.3895, 0.6545, 0.8454], ["O", 0.4017, 0.4796, 0.8578], ["O", 0.0791, 0.4484, 0.7246], ["O", 0.3926, 0.8144, 0.8116], ["O", 0.5936, 0.6812, 0.7257], ["O", 0.2813, 0.2435, 0.5095], ["Ga", 0.6562, 0.7583, 0.8585], ["O", 0.495, 0.7707, 0.9592], ["O", 0.4335, 0.7032, 0.6414], ["O", 0.5691, 0.4716, 0.915], ["O", 0.2981, 0.8795, 0.9514], ["O", 0.8809, 0.8525, 0.8007], ["O", 0.8328, 0.2793, 0.5028], ["Ga", 0.6627, 0.4644, 0.8722], ["O", 0.529, 0.2616, 0.9524], ["Hf", 0.46, 0.3653, 0.5291], ["Ga", 0.1618, 0.8066, 0.9363], ["O", 0.8154, 0.6662, 0.6974], ["Hf", 0.2746, 0.9774, 0.5948], ["Ga", 0.9929, 0.4513, 0.6079], ["O", 0.8876, 0.8229, 0.9782], ["O", 0.5986, 0.4452, 0.5559], ["O", 0.6522, 0.7782, 0.6368], ["O", 0.755, 0.6141, 0.5758], ["O", 0.4113, 0.2312, 0.8816], ["O", 0.0966, 0.0233, 0.5994], ["Hf", 0.0795, 0.2004, 0.6065], ["Hf", 0.1171, 0.62, 0.5224], ["O", 0.607, 0.8944, 0.8851], ["O", 0.4011, 0.5298, 0.7083], ["O", 0.9788, 0.055, 0.5009], ["O", 0.489, 0.9837, 0.4952], ["Ga", 0.7443, 0.9292, 0.7891], ["O", 0.1259, 0.9541, 0.8697], ["O", 0.4188, 0.838, 0.7263], ["O", 0.8189, 0.4351, 0.8811], ["Ga", 0.3482, 0.8936, 0.5094], ["O", 0.2107, 0.8526, 0.6305], ["Hf", 0.4082, 0.389, 0.9163], ["Hf", 0.8894, 0.7215, 0.5629], ["Hf", 0.1257, 0.7009, 0.6245], ["O", 0.6013, 0.4275, 0.7422], ["O", 0.0044, 0.7353, 0.519], ["O", 0.7381, 0.3129, 0.637], ["Ga", 0.8951, 0.4621, 0.9292], ["O", 0.2293, 0.1174, 0.9366], ["Ga", 0.2445, 0.4413, 0.844], ["Hf", 0.8685, 0.1428, 0.5382], ["O", 0.8371, 0.6013, 0.9449], ["O", 0.413, 0.4105, 0.4721], ["O", 0.476, 0.6276, 0.7915], ["O", 0.3526, 0.3712, 0.976], ["O", 0.0438, 0.2149, 0.5476], ["Ga", 0.8261, 0.0011, 0.6947], ["O", 0.7566, 0.7591, 0.5134], ["O", 0.0108, 0.4802, 0.4998], ["O", 0.8505, 0.3984, 0.7151], ["Hf", 0.5293, 0.8192, 0.6005], ["O", 0.4168, 0.9269, 0.634], ["Ga", 0.1014, 0.3159, 0.9088], ["Hf", 0.9405, 0.5393, 0.697], ["O", 0.2297, 0.6108, 0.7539], ["Hf", 0.2229, 0.5376, 0.7015], ["Hf", 0.7416, 0.3788, 0.7658], ["O", 0.8692, 0.3994, 0.5729], ["Ga", 0.4105, 0.1855, 0.613], ["O", 0.101, 0.4673, 0.8131], ["O", 0.3046, 0.7857, 0.8817], ["O", 0.0397, 0.4534, 0.9154], ["O", 0.7666, 0.9068, 0.7343], ["O", 0.1358, 0.3761, 0.5943], ["O", 0.343, 0.8867, 0.4534], ["O", 0.1293, 0.8116, 0.8123], ["O", 0.3703, 0.5607, 0.9372], ["Hf", 0.7489, 0.992, 0.888], ["Hf", 0.9908, 0.8464, 0.8518], ["O", 0.2184, 0.6532, 0.5773], ["Hf", 0.725, 0.4629, 0.6064], ["O", 0.0891, 0.2004, 0.8692], ["O", 0.6099, 0.6112, 0.9849], ["O", 0.2569, 0.1472, 0.6188], ["O", 0.7312, 0.0365, 0.8268], ["O", 0.7957, 0.1558, 0.6888], ["Hf", 0.1542, 0.1289, 0.5114], ["Ga", 0.5178, 0.5511, 0.7455], ["O", 0.3731, 0.8425, 0.5628], ["Ga", 0.3701, 0.1918, 0.8273], ["O", 0.2402, 0.3797, 0.8975], ["O", 0.4786, 0.0314, 0.9405], ["O", 0.2363, 0.9911, 0.5321], ["O", 0.2657, 0.3043, 0.8144], ["O", 0.5726, 0.6124, 0.4783], ["Ga", 0.871, 0.43, 0.518], ["Ga", 0.5001, 0.7787, 0.7692], ["O", 0.0511, 0.2254, 0.7753], ["O", 0.3971, 0.3204, 0.585], ["O", 0.5011, 0.16, 0.8035], ["O", 0.7318, 0.2181, 0.7738], ["Ga", 0.6407, 0.592, 0.5323], ["O", 0.7677, 0.9866, 0.6407], ["O", 0.6144, 0.9253, 0.5629], ["Hf", 0.0648, 0.0657, 0.9127], ["O", 0.6394, 0.8127, 0.8013], ["Hf", 0.3474, 0.8153, 0.6741], ["Hf", 0.5678, 0.0835, 0.5361], ["O", 0.9671, 0.9599, 0.6779], ["O", 0.8076, 0.8102, 0.8836], ["O", 0.518, 0.6991, 0.885]]}, "definitions": "The barrier for holes is the channel's valence edge less the insulator's, and that for electrons is the insulator's conduction edge less the channel's. By our own rule, the glass's valence edge passes over one filled level for every 20 anions, which in oxides usually puts it 0.2 to 0.7 eV under the highest, and with nitrogen can put it further. Its conduction edge passes over up to as many empty levels that are spread over fewer than ten atoms.", "run_times": ["r²SCAN and HSE06 on the channel's crystal in our DFT code (8 atoms): 279 s on 16 vCPUs (AMD EPYC).", "melt, quench and vibrations of the glass with PET-MAD, 6 runs (110 atoms): 1,076 to 1,685 s each on 4 vCPUs (Intel Xeon).", "r²SCAN relaxation of the glass in our DFT code, 6 runs (110 atoms): 216 to 539 s each on 16 vCPUs (AMD EPYC).", "levels of the glass in our DFT code, once with HSE06 and twice with dielectric-dependent PBE0, 6 runs (110 atoms): 463 to 854 s each on 16 vCPUs (AMD EPYC, Intel Xeon).", "melt and quench of the insulator on the channel with PET-MAD, 10 runs (254 atoms): 666 to 1,337 s each on 16 vCPUs (AMD EPYC, Intel Xeon).", "r²SCAN relaxation of the stack in our DFT code, 10 runs (254 atoms): 360 to 1,750 s each on 16 vCPUs (AMD EPYC, Intel Xeon)."]}